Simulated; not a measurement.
{"formula": "Sr3CdTa2O9", "space_group": "C2", "property": "electric field gradients and quadrupole couplings", "method": {"name": "r²SCAN", "program": "dft", "known_error": "In our tests on 74 crystals, 83 quadrupole couplings of various elements lay typically 10% from the measured ones, and within 25% four times in five, though small ones can be far off."}, "notes": ["The gradients are for atoms at rest. Vzz is the tensor's principal value of largest size. A coupling is the size of eQVzz/h, for the isotope's tabulated quadrupole moment Q (Stone, IAEA, INDC(NDS)-0833, 2021). A site's number counts its element's sites in the structure's order.", "Spin–orbit coupling is left out, which can move the gradients at and beside Ta. In our tests it moved some heavy elements' by next to nothing, and Bi's in Bi₂Se₃ by over half.", "The remaining notes are on the crystal's structure and ground state.", "In a wide-gap oxide of Ti, V, Nb, Ta, Mo or W, the gap in r²SCAN is typically 0 to 15% below the measured edge of absorption, by our tests.", "With spin–orbit coupling a gap in r²SCAN is usually too narrow, so it needn't be nearer the real one than the gap without."], "caution": "Some of these results are doubtful; see the notes after them.", "structure": {"cell": {"a": 9.788, "b": 5.811, "c": 7.198, "beta": 91.05}, "sites": [["Sr", "2a", 0, 0, 0], ["Sr", "4c", 0.1596, 0.5114, 0.6707], ["Cd", "2b", 0, 0.0171, 0.5], ["Ta", "4c", 0.1729, 0.5089, 0.169], ["O", "2a", 0, 0.4484, 0], ["O", "4c", 0.0728, 0.7436, 0.301], ["O", "4c", 0.1287, 0.2842, 0.3518], ["O", "4c", 0.1555, 0.0889, 0.7207], ["O", "4c", 0.227, 0.7508, 0.9698]], "relaxed_in": "r²SCAN", "starting_structure": "a guess, made by putting other elements into another crystal's structure, and relaxing or resizing it with learned potentials"}, "values": {"sites": {"Sr1": {"Vzz_1e21_V_per_m2": 6.73, "asymmetry": 0.96, "isotope": "87Sr", "quadrupole_coupling_size_MHz": 49.6, "highest_NQR_line_MHz": 7.61}, "Sr2": {"Vzz_1e21_V_per_m2": -6.48, "asymmetry": 0.35, "isotope": "87Sr", "quadrupole_coupling_size_MHz": 47.8, "highest_NQR_line_MHz": 7.89}, "Cd": {"Vzz_1e21_V_per_m2": -5.45, "asymmetry": 0.34}, "Ta": {"Vzz_1e21_V_per_m2": 5.79, "asymmetry": 0.11, "isotope": "181Ta", "quadrupole_coupling_size_MHz": 444, "highest_NQR_line_MHz": 94.9}, "O1": {"Vzz_1e21_V_per_m2": 2.13, "asymmetry": 0.48, "Vzz_axis": "at 19° to its shortest bond (to Ta)", "isotope": "17O", "quadrupole_coupling_size_MHz": 1.32, "highest_NQR_line_MHz": 0.381}, "O2": {"Vzz_1e21_V_per_m2": 2.01, "asymmetry": 0.21, "Vzz_axis": "at 36° to its shortest bond (to Ta)", "isotope": "17O", "quadrupole_coupling_size_MHz": 1.24, "highest_NQR_line_MHz": 0.37}, "O3": {"Vzz_1e21_V_per_m2": 1.32, "asymmetry": 0.19, "Vzz_axis": "at 53° to its shortest bond (to Ta)", "isotope": "17O", "quadrupole_coupling_size_MHz": 0.817, "highest_NQR_line_MHz": 0.243}, "O4": {"Vzz_1e21_V_per_m2": 2.34, "asymmetry": 0.28, "Vzz_axis": "at 37° to its shortest bond (to Ta)", "isotope": "17O", "quadrupole_coupling_size_MHz": 1.45, "highest_NQR_line_MHz": 0.428}, "O5": {"Vzz_1e21_V_per_m2": -2.07, "asymmetry": 0.91, "Vzz_axis": "at 87° to its shortest bond (to Ta)", "isotope": "17O", "quadrupole_coupling_size_MHz": 1.28, "highest_NQR_line_MHz": 0.344}}}, "ground_state": {"method": "r²SCAN", "program": "dft", "energy_above_hull_meV_per_atom": 2, "magnetic_order": "none"}, "notes_on_the_results": {"notes": ["By Löwdin's projections, O1's p orbital along the axis of Vzz holds 1.64 electrons, and the two across it 1.69 each on average; O4's p orbital along the axis of Vzz holds 1.64 electrons, and the two across it 1.68 each on average; O5's p orbital along the axis of Vzz holds 1.70 electrons, and the two across it 1.66 each on average. These counts move charge from anions to cations, so they compare only between sites with like neighbours, and to about 0.03 electron. In our tests an imbalance of under 0.2 electron followed the gradient poorly.", "Where the asymmetry is near 1, Vzz's sign and axis say little."]}, "run_times": {"this_property": ["r²SCAN single point with electric field gradients (15 atoms, 180 k-points): 44 s on 4 vCPUs (Intel Xeon).", "r²SCAN single point (15 atoms, 180 k-points): 61 s on 4 vCPUs (Intel Xeon).", "Together these used 7.0 vCPU-minutes."]}}